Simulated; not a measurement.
{"formula": "Na3Y2USe6", "space_group": "C2/m", "property": "relaxed structure and formation energy", "method": {"name": "r²SCAN+rVV10", "program": "dft", "known_error": "On compounds of Pa to Cm in our tests, with or without rVV10, it missed over 50 measured formation enthalpies by 0.07 to 0.08 eV per atom and 147 volumes by 2.2% on average. Its competing phases and elements may have used any of our builds. Put on one zero, their energies agreed within 0.13 meV per atom in nine of ten, but about one magnetic run in fifty ended in another state."}, "notes": ["A learned potential took the relaxation's first steps, and DFT finished it. No distortion of lower symmetry was looked for, except any that an order of spins or orbitals brings, so the crystal may be unstable against one.", "The values with spin–orbit coupling rest on a further run, with no atom moved and the spins started along c. All the others leave it out. With Pa to Cm we haven't tested the coupling's effect on the formation energy against measurement, and it can differ much between functionals and between programs.", "The hull is built from a list of measured and predicted phases of these elements, in the same method. Most of those were relaxed by a learned potential and then loosely by DFT, which in a few left the potential's cell as it was.", "In our tests the cohesive energies of 22 transition metals missed by 0.4 eV per atom on average, and a compound carries its elements' errors in proportion.", "In our tests the cohesive energies of Th to Cm missed by up to 1 eV per atom.", "A label such as Na1 counts that element's sites, in the structure's order.", "The formation energy is relative to bcc Na, hcp Y (ferromagnetic in r²SCAN+rVV10, unlike the real metal; the moments lower that metal by about 40 meV per Y atom), α-U and trigonal Se.", "Our list of phases has no other structure of this formula, so none was compared.", "A partly filled 5f shell has several states in r²SCAN, and a calculation can end in one that is up to 0.1 eV per atom above the lowest, with another gap and another ranking of the magnetic orders.", "The moments on uranium are the spins alone, without the orbital moment, which opposes the spin and is usually as large or larger. The real moments on uranium, and their order, may be quite different, or they may vanish.", "Uranium has no stable isotope, so this crystal is radioactive.", "Its two gaps alone don't show whether spin–orbit coupling has inverted the bands.", "With spin–orbit coupling a gap in r²SCAN+rVV10 is usually too narrow, unless the bands are inverted, so it needn't be nearer the real one than the gap without.", "r²SCAN+rVV10 can choose the wrong magnetic order, or give one to a crystal that really has none."], "caution": "Some of these results are doubtful; see the notes after them.", "structure": {"cell": {"a": 7.201, "b": 12.476, "c": 7.284, "beta": 109.26}, "sites": [["Na", "2a", 0, 0, 0], ["Na", "4g", 0, 0.3343, 0], ["Y", "4h", 0, 0.1668, 0.5], ["U", "2d", 0, 0.5, 0.5], ["Se", "4i", 0.238, 0, 0.7359], ["Se", "8j", 0.2489, 0.3297, 0.7354]], "relaxed_in": "r²SCAN+rVV10", "before_relaxation": {"source": "a calculated one from the Alexandria database", "space_group": "C2/m", "cell": {"a": 7.206, "b": 12.48, "c": 7.433, "beta": 108.88}, "sites": [["Na", "2a", 0, 0, 0], ["Na", "4g", 0, 0.3329, 0], ["Y", "4h", 0, 0.1666, 0.5], ["U", "2d", 0, 0.5, 0.5], ["Se", "4i", 0.2416, 0, 0.7323], ["Se", "8j", 0.2454, 0.332, 0.732]]}}, "values": {"formation_energy_eV_per_atom": -1.844, "energy_above_hull_meV_per_atom": 6, "cohesive_energy_eV_per_atom": 4.7, "band_gap_eV": 0.24, "gap_is_direct": false, "least_direct_gap_eV": 0.29, "density_g_per_cm3": 5.15, "volume_Å3_per_atom": 25.74, "magnetic_order": "ferromagnetic", "kind_of_order_is_decided_in_this_method": false, "net_moment_μB_per_formula_unit": 3.0, "formation_energy_with_spin_orbit_eV_per_atom": -1.833, "band_gap_with_spin_orbit_eV": 0.09, "dimensions_of_bonding": 3, "is_polar": false, "nearest_neighbours_Å": {"Y–Se": 2.87, "U–Se": 2.94, "Na–Se": 2.97}, "neighbours": {"Na1": "6 Se (2 at 2.97 and 4 at 3.03 Å) [NaSe₆ octahedron, angles 87 to 93°]", "Na2": "6 Se (2 at 2.98, 2 at 3.02 and 2 at 3.03 Å) [NaSe₆ octahedron, angles 86 to 94°]", "Y": "6 Se (4 at 2.87 and 2 at 2.88 Å) [YSe₆ octahedron]", "U": "6 Se at 2.94 Å [USe₆ octahedron]", "Se1": "2 Y at 2.88 Å, 1 U at 2.94 Å and 3 Na (1 at 2.97 and 2 at 3.02 Å)", "Se2": "2 Y at 2.87 Å, 1 U at 2.94 Å and 3 Na (1 at 2.98 and 2 at 3.03 Å)"}, "lowest_mixture_of_other_formulas": [{"formula": "NaYSe2", "space_group": "R-3m", "share_of_atoms": 0.667, "formation_energy_eV_per_atom": -1.995, "structure_is_from": "the Materials Project"}, {"formula": "NaUSe2", "space_group": "R-3m", "share_of_atoms": 0.333, "formation_energy_eV_per_atom": -1.559, "structure_is_from": "Alexandria"}], "energy_above_that_mixture_meV_per_atom": 6}, "notes_on_the_results": {"notes": ["The lowest orders that were compared lie within 1 meV per magnetic atom of each other, so in this method the crystal would order only below about 10 K, if at all, unless other pairs of spins couple more strongly.", "Through its 6 Se, each Na shares edges with 6 Na, 4 Y and 2 U, and corners with 4 Y and 2 U. Through its 6 Se, Y shares edges with 6 Na, 3 Y and 3 U, and corners with 6 Na. Through its 6 Se, U shares edges with 6 Na and 6 Y, and corners with 6 Na.", "The magnetic order is undecided, since the lowest states are too close to rank with confidence.", "The gap depends on the order: in r²SCAN+rVV10 and on the same k-points, another state, with opposed spins and no net moment, has a gap that is 0.07 eV wider.", "The band gap is indirect, from a point near k = (0.67, 0.02, −0.18) to the zone-boundary point k = (0.5, 0.5, −0.5). Both edges of the gap belong to the majority spin. The least direct gap within one spin lies at the zone-boundary point k = (0, 1, 0). r²SCAN puts the filled 5f levels of uranium too high and the empty ones too low, so the real gap may be much wider than r²SCAN's. Here k is in the reciprocal axes of the conventional cell."]}, "run_times": {"relaxation_and_ground_state": ["The learned potential PET-OMat, first guess at the structure, which DFT may not use (12 atoms): 11 s on 4 vCPUs (AMD EPYC).", "r²SCAN+rVV10 single point (12 atoms, 40 k-points, spin-polarised): 2.0 min on 4 vCPUs (Intel Xeon).", "r²SCAN+rVV10 single point, 9 runs (spin-polarised): from 26 s (12 atoms, 4×4×4 k-mesh, light settings) to 4.4 min (48 atoms, 16 k-points, light settings) on 16 vCPUs, summing to 16 min.", "r²SCAN+rVV10 relaxation (12 atoms, 4×4×4 k-mesh, spin-polarised, 6 steps): 3.3 min on 16 vCPUs (Intel Xeon).", "r²SCAN+rVV10 single point (12 atoms, 4×4×4 k-mesh, light settings): 20 s on 4 vCPUs (Intel Xeon).", "r²SCAN+rVV10 single point, 2 runs (24 atoms, 32 k-points, spin-polarised, light settings): 1.9 to 2.9 min each on 16 vCPUs (Intel Xeon).", "r²SCAN+rVV10 single point with band energies, 4 runs (12 atoms, spin-polarised): from 41 s (36 k-points, bands at 15 k-points) to 90 s (120 k-points, bands at 153 k-points) on 16 vCPUs (Intel Xeon), summing to 4.3 min.", "r²SCAN+rVV10+SOC single point with band energies, 2 runs (12 atoms, 36 k-points): 4.5 min (bands at 15 k-points) and 11 min (with a search for the band edges over many further k-points) on 16 vCPUs (Intel Xeon).", "Together these used 12 vCPU-hours."]}}